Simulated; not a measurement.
{"formula": "Ba3Sb2", "space_group": "R-3c", "property": "Bader charges", "method": {"name": "r²SCAN+rVV10, with Bader's analysis of the density", "program": "our DFT code", "known_error": "In our tests on over 100 crystals, our DFT code's and VASP's mean charges of an element differed by 0.01 e in the median, and by about 0.3 e at most, in perchlorates, where our DFT code's match a calculation with all the electrons."}, "notes": ["A Bader charge is not an oxidation state: in a salt it's usually smaller, and in an alloy it also counts how the atoms share the space.", "Our own script averages the atoms' charges, and gives any maximum of the density on a bond between two like atoms of a non-metal or metalloid to those atoms.", "The values leave out spin–orbit coupling.", "The remaining notes are on the crystal's structure and ground state.", "The gap in r²SCAN+rVV10 is typically 20 to 30% too narrow, by our tests."], "caution": "The crystal's structure or ground state is in some doubt; see the notes after the results.", "values": {"mean_charges_e": {"Ba": 1.3, "Sb": -1.95}, "mean_basin_volumes_Å3": {"Ba": 36.6, "Sb": 73.1}}, "structure": {"cell": {"a": 8.829, "c": 22.742}, "sites": [["Ba", "18e", 0.2907, 0, 0.25], ["Sb", "12c", 0, 0, 0.1434]], "relaxed_in": "r²SCAN+rVV10", "starting_structure": "a calculated one from the Alexandria database"}, "ground_state": {"method": "r²SCAN+rVV10", "program": "our DFT code", "energy_above_hull_meV_per_atom": 109, "magnetic_order": "none"}, "notes_on_the_results": {"notes": ["The remaining notes are on the crystal's structure and ground state.", "The crystal lies 109 meV per atom above another structure of this formula, one from our own calculations in space group Pnma."]}, "run_times": {"this_property": ["Our DFT code, r²SCAN+rVV10 single point with Bader charges (10 atoms, 108 k-points): 49 s on 4 vCPUs (Intel Xeon)."]}}